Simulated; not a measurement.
{"formula": "Sn2TeSe3", "space_group": "Pm", "property": "dielectric response", "method": {"name": "r²SCAN perturbation theory for the field, and r²SCAN+rVV10 finite displacements for the vibrations, at 0 K", "program": "dft", "known_error": "In our tests against measurements, in r²SCAN, electronic permittivities were typically 5% off (81 crystals)."}, "notes": ["The values leave out spin–orbit coupling."], "caution": "Some of these results are doubtful; see the notes after them.", "values": {"static_permittivity": null, "electronic_permittivity": null, "ionic_permittivity": null, "refractive_index": null, "principal_refractive_indices": null, "birefringence": null, "reflectance_below_the_gap": null, "electronic_polarisability_Å3_per_formula_unit": null, "static_permittivity_tensor": null, "electronic_permittivity_tensor": null, "born_charges_e": null, "infrared_active_frequencies_cm-1": null, "permittivity_that_each_adds": null, "other_optical_frequencies_cm-1": null, "highest_polar_longitudinal_frequency_cm-1": null}, "structure": {"cell": {"a": 6.366, "b": 3.909, "c": 6.744, "beta": 90.17}, "sites": [["Sn", "1a", 0, 0, 0], ["Sn", "1b", 0.0086, 0.5, 0.5063], ["Te", "1a", 0.7233, 0, 0.3393], ["Se", "1a", 0.2522, 0, 0.6741], ["Se", "1b", 0.2475, 0.5, 0.1677], ["Se", "1b", 0.7596, 0.5, 0.832]], "relaxed_in": "r²SCAN+rVV10", "starting_structure": "a calculated one from the Open Quantum Materials Database"}, "ground_state": {"method": "r²SCAN+rVV10", "program": "dft", "energy_above_hull_meV_per_atom": 31, "magnetic_order": "none"}, "notes_on_the_results": {"notes": ["The numbers that follow are only as calculated, and are too unsure to count as results. In r²SCAN+rVV10 the least direct gap is only 0.29 eV, under our limit of 0.3 eV, below which the response to a field may not be converged.", "Electronic permittivity ε∞, with the ions held: 13.60 along b, and from 9.86 to 12.08 in the plane of a and c, with a mean of 11.85. Well below the gap and above the vibrations, the mean gives a refractive index of 3.442, and the birefringence is 0.549. Light that passes straight through the layers has indices of 3.476 and 3.688, which differ by 0.213. The least direct gap is only 0.29 eV in r²SCAN+rVV10, whose gaps are usually too narrow, so the electronic permittivity and the figures that grow with it may be too large. In our tests r²SCAN's ε∞ was 7% above measurement in GaAs, but 29% in Cu₂O, whose band edge has d states.", "Born charges in e, as means over directions: Sn1 +4.20 (principal values +2.02, +5.21 and +5.37), Sn2 +4.05 (principal values +2.13, +4.89 and +5.12), Te −1.91 (principal values −2.80, −2.14 and −0.79), Se1 −1.93 (principal values −2.57, −2.23 and −1.01), Se2 −2.23 (principal values −2.84, −2.61 and −1.22), Se3 −2.18 (principal values −2.95, −2.46 and −1.13).", "Static permittivity, with the ions free and the cell held: 25.9 along b, and from 10.6 to 23.4 in the plane of a and c, with a mean of 20.0. For a field straight across the layers the static permittivity is 10.6. Of the 8.11 that the ions add to the mean permittivity, 3.82 comes from the vibration at 135 cm⁻¹ (kinetic energy 59% Sn and 33% Se), 2.66 from that at 136 cm⁻¹ (49% Sn, 34% Se and 17% Te) and 0.75 from that at 142 cm⁻¹ (67% Se, 18% Sn and 14% Te). The lowest vibration that adds 0.1 or more is at 90 cm⁻¹ (67% Se and 25% Te), and adds 0.11. The polar vibrations' mean frequency, weighted by what each adds and taken over inverse squares, is 137 cm⁻¹.", "Optical vibrations at Γ, without the longitudinal shift, in cm⁻¹: 58*, 66*, 90*, 108*, 114*, 118*, 135*, 136*, 142*, 149*, 161*, 166*, 177*, 211*, 235*. Those marked * are infrared-active. The lowest optical vibration's kinetic energy is 59% Sn, 25% Se and 16% Te, and the highest one's 58% Sn and 37% Se. With the field that a long polar wave brings, the highest frequency in any direction is 243 cm⁻¹.", "The remaining notes are on the crystal's structure and ground state.", "In r²SCAN+rVV10, a gap as narrow as this crystal's is often half the real one, or less."]}, "run_times": {"this_property": ["r²SCAN+rVV10 finite-difference Γ-point phonons with their ground state (6 atoms, 216 k-points): 59 s on 16 vCPUs (AMD EPYC).", "r²SCAN DFPT permittivity and Born charges with their ground state (6 atoms, 216 k-points, further k-points of its own for the field's response): 64 s on 16 vCPUs (AMD EPYC).", "Together these used 33 vCPU-minutes."]}}